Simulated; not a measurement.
{"formula": "Sc2MgCSb", "space_group": "P4/mmm", "property": "optical response and colour of a metal", "method": {"name": "r²SCAN", "program": "dft", "known_error": "In our tests on 21 metals, its reflectance near 633 nm missed the measured one by 4 percentage points in the median, but by 19 to 28 in copper, TiN and AuAl₂, and in an earlier test by 38 in VN."}, "notes": ["The spectrum is that of independent particles, without local fields or spin–orbit coupling. The free electrons' damping isn't calculated, but taken as 0.1 eV. The transitions between bands are smeared by 0.1 eV, and their lifetimes, which would smooth peaks and dips, are left out.", "A reflectance is a flat surface's at normal incidence, and the colour is that of its mirror reflection in daylight. They and ε are means over polarisations. The film is free-standing and has that mean ε, and the sunlight is AM1.5G. The sphere is far smaller than the wavelength, and a value for a range is a mean over photon energy. The dip is the lowest clear local minimum from 390 to 750 nm, and its place is only rough.", "The lowest plasmon is taken as the first energy at which ε₁ rises through zero with an ε₂ under 2, or under 5 if that zero is sharp. The strongest peak of energy loss can lie far higher. Over 8 eV ε₁ often grazes zero, so the plasmon can be many eV wide, and another zero could have counted. Its energy hasn't been tested against measurement."], "values": {"unscreened_plasma_energy_of_free_electrons_eV": 3.43, "least_unscreened_plasma_energy_over_polarisations_eV": 3.25, "polarisation_of_plasmon_and_onset": "along c", "lowest_plasmon_eV": 13.04, "interband_onset_eV": null, "reflectance_percent": {"450 nm": 42, "550 nm": 37, "633 nm": 37, "650 nm": 37}, "permittivity_at_633_nm": {"ε1": 8.0, "ε2": 11}, "dip_in_reflectance": {"wavelength_nm": 560, "reflectance_percent": 37}, "interband_ε2": {"0.5 eV": 11, "0.75 eV": 8.2, "1 eV": 8.9, "1.25 eV": 10, "1.5 eV": 12, "2 eV": 11, "3 eV": 15, "5 eV": 7.7}, "colour_CIELAB": {"L*": 68, "a*": 1, "b*": -5, "C*": 5}, "sunlight_absorbed_by_an_opaque_piece_percent": 58, "daylight_through_a_10_nm_film_percent": 36, "width_of_hyperbolic_range_eV": 0.0, "absorption_of_a_small_sphere_in_water_um2_per_um3": {"400 to 700 nm": 11, "700 to 1350 nm": 7.1}, "mean_interband_ε2_from_800_to_2500_nm": 9.9}, "structure": {"cell": {"a": 4.553, "c": 4.347}, "sites": [["Sc", "2e", 0, 0.5, 0.5], ["Mg", "1a", 0, 0, 0], ["C", "1b", 0, 0, 0.5], ["Sb", "1c", 0.5, 0.5, 0]], "relaxed_in": "r²SCAN", "starting_structure": "a calculated one from the Open Quantum Materials Database"}, "ground_state": {"method": "r²SCAN", "program": "dft", "energy_above_hull_meV_per_atom": 0, "magnetic_order": "none"}, "notes_on_the_results": {"notes": ["The free electrons' plasma energy is 3.43 eV (3.2 across c and 3.8 along c). The plasmon is given for light polarised along c, where the crystal conducts best. That polarisation's ε₁ first rises through zero at 1.03 eV, but with an ε₂ of 4.0 that is too damped to count as a plasmon. With such a loss a zero counts only if its width is under a fifth of its energy, and this one's width is 0.21 eV, which depends on the assumed damping. The lowest zero that is sharp, or has little loss, is the plasmon at 13.04 eV.", "Up to 8 eV, the mean ε₂ of the transitions between bands has a local peak of 15 at 3.1 eV. For light polarised along c, the ε₂ of the transitions between bands is already over 1 at 0.3 eV, the lowest energy that is looked at, so no onset is given. A clear window, in which it stays under 1 just above the plasmon, is looked for only where the plasmon lies under 5 eV.", "At 633 nm, by axis, ε is 8.9 + 13i across c and 6.4 + 6.6i along c. Depending on the polarisation, it reflects 41% across c and 29% along c, a contrast of 12 points.", "Between 0.5 and 5 eV, a small sphere of it in water absorbs with its most prominent peak at 0.95 eV, where its cross-section for each volume is 11 μm² per μm³ and ε is −3.3 + 4.0i for the polarisation that absorbs most. By 5 eV that cross-section has risen further, to 68. The sphere's plasmon needs ε₁ near −3.5 and a small ε₂.", "From 4.07 eV to 4.57 eV, ε₁ is negative for one polarisation and positive for another, and that is the widest of several such stretches. But to count as hyperbolic it has to be larger in size than ε₂ in both, and no such range is 0.05 eV wide. Within that stretch it comes nearest at 4.36 eV, where ε is −2.9 + 12i across c and 2.2 + 11i along c."]}, "run_times": {"this_property": ["r²SCAN single point with independent-particle optics (5 atoms, 640 k-points, 38 empty bands): 2.2 min on 4 vCPUs (AMD EPYC)."]}}